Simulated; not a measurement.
{"formula": "Ba2MnTe3", "space_group": "Cmcm", "property": "altermagnetism and spin splitting", "method": {"name": "r²SCAN+rVV10", "program": "dft", "known_error": "Its classing of a given order agreed with a second analysis for all 137 antiferromagnets in our tests, so it is as sure as the calculated order and structure."}, "notes": ["In the calculated order, spins are opposed in all of the Mn–Mn pairs at 4.70 Å and in none at 6.69 Å. The real crystal's pattern can be another.", "The values leave out spin–orbit coupling.", "The remaining notes are on the crystal's structure and ground state.", "Without a U, the gap in r²SCAN+rVV10 of a compound with moments on an open d shell can be several times too narrow.", "With spin–orbit coupling a gap in r²SCAN+rVV10 is usually too narrow, so it needn't be nearer the real one than the gap without.", "r²SCAN+rVV10 can choose the wrong magnetic order, or give one to a crystal that really has none."], "caution": "The crystal's structure or ground state is in some doubt; see the notes after the results.", "structure": {"cell": {"a": 4.697, "b": 14.818, "c": 13.189}, "sites": [["Ba", "4a", 0, 0, 0], ["Ba", "4c", 0, 0.2514, 0.25], ["Mn", "4c", 0, 0.5385, 0.25], ["Te", "4c", 0, 0.9327, 0.25], ["Te", "8f", 0, 0.3495, 0.5876]], "relaxed_in": "r²SCAN+rVV10", "starting_structure": "a calculated one from the Open Quantum Materials Database"}, "values": {"is_altermagnet": false, "largest_spin_moment_within_a_sphere_μB": 4.31}, "ground_state": {"method": "r²SCAN+rVV10", "program": "dft", "energy_above_hull_meV_per_atom": 57, "magnetic_order": "antiferromagnetic"}, "notes_on_the_results": {"notes": ["It isn't an altermagnet, since a translation takes one spin's atoms to the other's, which makes the two spins' bands the same at every k-point. None of the orders that were searched is one.", "The remaining notes are on the crystal's structure and ground state.", "The crystal lies 57 meV per atom above another structure of this formula, a measured one (COD 7221357) in space group Pnma.", "The ground state's band edges weren't searched for again with spin–orbit coupling, so its gap with that may be too wide."]}}